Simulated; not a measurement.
{"formula": "CuSc5Se8", "space_group": "F-43m", "property": "spin–orbit splittings at the band edges", "method": {"name": "r²SCAN with spin–orbit coupling", "program": "dft", "known_error": "In our tests on 11 semiconductors with no atom heavier than tellurium, r²SCAN's split-off energies were typically 5% under the measured ones (in Carrier and Wei, arXiv:cond-mat/0403409), while its gaps are usually too narrow, and its spin splittings have had only one test against measurement (Sakano et al., arXiv:1205.3005)."}, "notes": ["The bands, and so the gap, were made self-consistent with spin–orbit coupling, with no atom moved.", "The remaining notes are on the crystal's structure and ground state.", "r²SCAN puts Cu's and Ag's filled d levels too high, so such a compound's gap is typically 0.6 to 1.1 eV too narrow, and can close."], "values": {"r²SCAN_gap_without_the_coupling_eV": 1.12, "r²SCAN_gap_with_the_coupling_eV": 1.07, "valence_top_at": "Γ", "conduction_bottom_at": "Γ", "valence_split_off_energy_eV": 0.11, "valence_spin_splitting_meV": 0, "conduction_spin_splitting_meV": 0, "conduction_spin_splitting_coefficient_α_eV_Å": "under 0.05"}, "structure": {"cell": {"a": 11.087}, "sites": [["Cu", "4a", 0, 0, 0], ["Sc", "4c", 0.25, 0.25, 0.25], ["Sc", "16e", 0.6307, 0.6307, 0.6307], ["Se", "16e", 0.3832, 0.3832, 0.3832], ["Se", "16e", 0.8719, 0.8719, 0.8719]], "relaxed_in": "r²SCAN", "starting_structure": "a calculated one from the Alexandria database"}, "ground_state": {"method": "r²SCAN", "program": "dft", "energy_above_hull_meV_per_atom": 49, "magnetic_order": "none"}, "notes_on_the_results": {"notes": ["Without the coupling, the valence edge at Γ is a threefold level. With it, the edge there is fourfold, counting spins, and a twofold level lies 115 meV lower, which is the split-off energy.", "Without the coupling, the conduction edge isn't a threefold level that lies clear of the other bands, so it gets no split-off energy.", "Spins at the valence edge: the band's two branches lie within 1 meV of each other. At Γ the level is fourfold, or nearly, so no one linear coefficient describes it.", "Spins at the conduction edge: the band's two branches lie within 1 meV of each other. Near Γ they have no splitting that is linear in k, or one with a coefficient under 0.05 eV Å."]}, "run_times": {"this_property": ["r²SCAN+SOC single point with band energies (14 atoms, 3×3×3 k-mesh, with a search for the band edges over many further k-points): 36 s on 16 vCPUs (AMD EPYC)."]}}